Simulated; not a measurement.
{"formula": "YRuO4", "space_group": "P2_1/c", "property": "dielectric response", "method": {"name": "r²SCAN finite displacements for the vibrations and the Born charges, by forces and Berry phases, and HSE06 perturbation theory for the electronic permittivity, at 0 K, in its magnetic order", "program": "dft", "known_error": "In our tests of this method on magnetic insulators in which HSE06 gave a value, most of them with a U, the electronic permittivity was typically 5% from the measured one (12 crystals, whose mean errors reached 10%), and the static one typically 7% (15, many measured at room temperature, whose mean errors reached 21%), but no tested crystal had a moment on a 4d or 5d metal."}, "notes": ["Perturbation theory here doesn't take r²SCAN with spin, so the electronic permittivity is HSE06's, on the same structure.", "The indices and the reflectance, at normal incidence, hold well below the gap and above the vibrations, and the polarisability is by Clausius and Mossotti's relation. A single permittivity is a mean over directions, and the single index and the reflectance follow from the mean electronic permittivity. The principal indices are listed lowest first, and the birefringence is their spread.", "Tensors have x along a and y in the plane of a and b, and a Born tensor is that of the atom at its site's listed position, with a row for each direction of the field. An element's sites are numbered in the structure's order.", "The listed frequencies are harmonic, at Γ and transverse, with each degenerate set given once. Stability away from Γ wasn't calculated.", "The remaining notes are on the crystal's structure and ground state.", "r²SCAN can choose the wrong magnetic order, or give one to a crystal that really has none."], "caution": "Some of these results are doubtful; see the notes after them.", "structure": {"cell": {"a": 7.444, "b": 5.297, "c": 7.377, "beta": 99.27}, "sites": [["Y", "4e", 0.1546, 0.218, 0.3945], ["Ru", "4e", 0.3365, 0.7286, 0.1975], ["O", "4e", 0.1113, 0.5184, 0.1746], ["O", "4e", 0.1833, 0.0046, 0.1221], ["O", "4e", 0.3309, 0.6351, 0.9436], ["O", "4e", 0.4373, 0.0997, 0.8017]], "relaxed_in": "r²SCAN", "starting_structure": "a calculated one from the Alexandria database"}, "values": {"static_permittivity": 31.1, "electronic_permittivity": 7.1, "ionic_permittivity": 24.0, "refractive_index": 2.66, "principal_refractive_indices": [2.492, 2.71, 2.783], "birefringence": 0.291, "reflectance_below_the_gap": 0.206, "electronic_polarisability_Å3_per_formula_unit": 11.5, "static_permittivity_tensor": [[30.4, 0, 1.1], [0, 29.6, 0], [1.1, 0, 33.2]], "electronic_permittivity_tensor": [[6.22, 0, 0.12], [0, 7.34, 0], [0.12, 0, 7.74]], "born_charges_e": [{"site": "Y", "mean": 4.4, "tensor": [[4.67, 0.63, 0.2], [-0.14, 4.71, 0.18], [0.21, -0.03, 3.83]]}, {"site": "Ru", "mean": 7.13, "tensor": [[5.51, -0.89, -0.03], [0.68, 7.26, -0.33], [-0.21, 1.85, 8.6]]}, {"site": "O1", "mean": -3.07, "tensor": [[-4.14, -0.34, -0.48], [-0.94, -2.97, -0.07], [-0.54, 0.04, -2.09]]}, {"site": "O2", "mean": -2.79, "tensor": [[-2.42, 1.43, -0.45], [1.31, -3.51, 0.76], [-0.31, 0.67, -2.44]]}, {"site": "O3", "mean": -3.12, "tensor": [[-1.04, -0.59, 0.82], [-0.57, -1.95, -0.2], [0.56, 0.17, -6.36]]}, {"site": "O4", "mean": -2.56, "tensor": [[-2.58, -1.07, -0.07], [-1.64, -3.54, -0.88], [0.29, -0.6, -1.55]]}], "infrared_active_frequencies_cm-1": [93, 112, 157, 166, 177, 181, 220, 225, 240, 243, 260, 277, 283, 312, 315, 320, 337, 347, 361, 404, 415, 423, 433, 481, 491, 504, 565, 577, 595, 636, 668, 707, 759], "permittivity_that_each_adds": [0.13, 3.88, 1.43, 1.37, 0.55, 0.55, 0.64, 0.04, 0.16, 0.0, 0.03, 3.58, 2.26, 0.41, 0.01, 0.41, 0.25, 1.16, 0.83, 0.4, 1.08, 1.99, 0.27, 0.15, 0.79, 0.3, 0.0, 0.75, 0.39, 0.02, 0.11, 0.02, 0.03], "other_optical_frequencies_cm-1": [70, 113, 115, 126, 150, 155, 163, 182, 183, 196, 196, 245, 251, 285, 296, 309, 325, 346, 356, 370, 381, 398, 418, 427, 443, 461, 466, 498, 535, 557, 575, 607, 623, 652, 728, 755], "highest_polar_longitudinal_frequency_cm-1": 779}, "ground_state": {"method": "r²SCAN", "program": "dft", "energy_above_hull_meV_per_atom": 0, "magnetic_order": "antiferromagnetic"}, "notes_on_the_results": {"notes": ["Of the 24.0 that the ions add to the mean permittivity, 3.89 comes from the vibration at 112 cm⁻¹ (kinetic energy 48% O, 41% Y and 12% Ru), 3.58 from that at 277 cm⁻¹ (75% O and 17% Ru) and 2.26 from that at 283 cm⁻¹ (75% O and 16% Ru). The lowest vibration that adds 0.1 or more is at 93 cm⁻¹ (71% Y and 27% O), and adds 0.13. The polar vibrations' mean frequency, weighted by what each adds and taken over inverse squares, is 197 cm⁻¹.", "The lowest optical vibration's kinetic energy is 65% Y, 20% O and 15% Ru, and the highest one's 99% O.", "Where the gap without exact exchange is narrow or closed, as it is here, HSE06's electronic permittivity can be far off.", "The structure's symmetry forbids piezoelectricity.", "For comparison, the crystal was relaxed again and calculated wholly in PBEsol, with a U of 3.5 eV on Ru. Its volume there is 1.1% smaller. Its gap on the k-mesh is then 0.88 eV. That gives a mean electronic permittivity of 9.59 and a static one of 31.0, with the lowest vibration at 70 cm⁻¹. That relaxation, and any run in PBEsol with phonons or Berry phases, count in this record's times, but not in its values.", "The remaining notes are on the crystal's structure and ground state.", "Without a U, the gap in r²SCAN of a compound with moments on an open d shell can be several times too narrow.", "The ground state leaves out spin–orbit coupling, which is strong on Ru, and can change or remove the moments, and with them the order and any gap."]}, "run_times": {"this_property": ["r²SCAN finite-difference Γ-point phonons with their ground state (48 atoms, 64 k-points, spin-polarised): 30 min on 16 vCPUs (AMD EPYC).", "r²SCAN single point with Berry-phase polarisation, 37 runs (48 atoms, 105 k-points, spin-polarised): 33 s to 2.8 min each on 16 vCPUs (AMD EPYC), summing to 82 min.", "HSE06 single point (48 atoms, 18 k-points, spin-polarised): 96 s on 16 vCPUs (AMD EPYC).", "HSE06 DFPT permittivity and Born charges with their ground state (48 atoms, 18 k-points, further k-points of its own for the field's response, spin-polarised): 23 min on 32 vCPUs (AMD EPYC).", "PBEsol+U single point, 2 runs (48 atoms, spin-polarised): 16 s (18 k-points) and 56 s (64 k-points) on 16 vCPUs (AMD EPYC).", "PBEsol+U relaxation (48 atoms, 36 k-points, spin-polarised, 6 steps): 49 s on 16 vCPUs (AMD EPYC).", "PBEsol+U single point with band energies, 2 runs (48 atoms, 64 k-points, spin-polarised): 35 s (bands at 20 k-points) and 1.8 min (bands at 100 k-points) on 16 vCPUs (AMD EPYC).", "PBEsol+U DFPT Γ-point phonons, permittivity and Born charges with their ground state (48 atoms, 48 k-points, further k-points of its own for the field's response, spin-polarised): 14 min on 16 vCPUs (AMD EPYC).", "Together these used 48 vCPU-hours."]}}